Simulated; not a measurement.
{"formula": "GaS2", "space_group": "P-1", "property": "phonon spectrum", "method": {"name": "harmonic phonons by finite displacements in r²SCAN+rVV10", "program": "The DFT code for the forces and phonopy 4.13 for the dynamical matrices, with our own scripts for the force constants, their interpolation and the sums", "known_error": "In our tests of r²SCAN on insulators without moments, the highest optical frequency at Γ, without any longitudinal shift, was typically 1.3% from the measured one (91 crystals) and the entropy at 298 K 1.2% (62), with nine in ten within about 6 and 4%, but one soft polar mode was 30% too low. Those tests had phonopy's usual interpolation, and not this one, which hasn't been tested against measurement. It's least sure for the softest sound waves, which it can make too stiff or too soft, and so for the displacements, above all in layers, chains or molecules."}, "notes": ["The force constants are from frozen waves at 8 distinct wavevectors, on a superlattice that is at least 7 Å across. One further wave was calculated apart, and the interpolation doesn't use it.", "The LO–TO splitting is from Born charges and ε∞ found by perturbation theory with r²SCAN.", "The sums over the modes are given whether or not the crystal survives to each temperature, and leave out anharmonicity and thermal expansion.", "An instability between the calculated wavevectors could be missed, as could a weak one to a uniform strain.", "The Debye temperature is that of a Debye spectrum with the same mean frequency, and can lie far from the usual one, which rests on the sound waves.", "Wavevectors q are in the reciprocal axes of the conventional cell.", "The remaining notes are on the crystal's structure and ground state.", "The gap in r²SCAN+rVV10 is typically 20 to 30% too narrow, by our tests."], "caution": "Some of these results are doubtful; see the notes after them.", "values": {"has_imaginary_modes": false, "highest_frequency_cm-1": 473, "optical_frequencies_at_gamma_cm-1": [59, 82, 118, 135, 149, 185, 266, 268, 274, 298, 334, 337, 384, 434, 472], "frequencies_at_zone_boundary_cm-1": {"q = (0, 1/2, 0)": [27, 44, 52, 66, 74, 118, 121, 146, 185, 264, 268, 282, 292, 331, 350, 389, 436, 473], "q = (0, 0, 1/2)": [33, 44, 51, 62, 107, 110, 134, 149, 152, 266, 272, 295, 298, 328, 347, 416, 429, 472], "q = (0, 1/2, 1/2)": [37, 40, 55, 58, 110, 112, 131, 148, 153, 261, 275, 291, 292, 327, 350, 408, 431, 471], "q = (1/2, 1/2, 0)": [73, 87, 89, 119, 130, 141, 147, 175, 178, 249, 264, 317, 320, 333, 349, 387, 417, 469], "q = (1/2, 0, 1/2)": [78, 82, 89, 111, 133, 148, 148, 168, 194, 252, 254, 318, 333, 337, 339, 385, 420, 468], "q = (1/2, 1/2, 1/2)": [80, 87, 93, 104, 135, 142, 145, 169, 189, 250, 260, 314, 318, 339, 344, 388, 417, 469], "q = (1/2, 0, 0)": [81, 83, 94, 120, 130, 144, 145, 173, 183, 252, 258, 322, 327, 334, 345, 386, 420, 469]}, "dispersion_cm-1": {"(ζ, 0, 0)": {"ζ = 0": [0, 0, 0, 69, 82, 118, 135, 149, 185, 268, 270, 298, 328, 334, 348, 385, 434, 472], "ζ = 1/8*": [22, 30, 54, 77, 87, 129, 138, 150, 184, 265, 266, 303, 329, 333, 347, 385, 432, 471], "ζ = 1/4*": [45, 60, 80, 93, 112, 138, 147, 161, 181, 258, 261, 309, 329, 333, 346, 384, 427, 470], "ζ = 3/8*": [67, 80, 88, 114, 126, 144, 148, 172, 180, 254, 258, 316, 327, 336, 345, 385, 422, 469], "ζ = 1/2": [81, 83, 94, 120, 130, 144, 145, 173, 183, 252, 258, 322, 327, 334, 345, 386, 420, 469]}, "(0, ζ, 0)": {"ζ = 0": [0, 0, 0, 60, 82, 118, 136, 149, 185, 266, 268, 274, 298, 334, 348, 389, 434, 472], "ζ = 1/8*": [15, 20, 23, 59, 81, 118, 134, 149, 185, 265, 268, 276, 298, 333, 349, 389, 434, 472], "ζ = 1/4*": [25, 36, 41, 58, 79, 118, 128, 148, 186, 264, 268, 278, 296, 333, 349, 389, 435, 472], "ζ = 3/8*": [27, 44, 48, 62, 76, 118, 123, 147, 186, 264, 269, 281, 294, 332, 350, 389, 436, 473], "ζ = 1/2": [27, 44, 52, 66, 74, 118, 121, 146, 185, 264, 268, 282, 292, 331, 350, 389, 436, 473]}, "(0, 0, ζ)": {"ζ = 0": [0, 0, 0, 60, 82, 118, 135, 149, 185, 268, 271, 286, 298, 334, 345, 410, 434, 472], "ζ = 1/8*": [11, 14, 33, 59, 80, 117, 136, 149, 181, 267, 271, 287, 298, 333, 346, 410, 433, 472], "ζ = 1/4*": [22, 27, 56, 62, 76, 115, 136, 149, 172, 266, 272, 291, 298, 331, 346, 412, 432, 472], "ζ = 3/8*": [30, 38, 53, 66, 92, 113, 135, 149, 159, 266, 272, 294, 298, 329, 347, 415, 430, 472], "ζ = 1/2": [33, 44, 51, 62, 107, 110, 134, 149, 152, 266, 272, 295, 298, 328, 347, 416, 429, 472]}}, "density_of_states": {"bin_width_cm-1": 25, "percent_of_modes": [0, 4, 9, 9, 6, 12, 6, 4, 0, 0, 10, 4, 8, 12, 0, 4, 4, 3, 6]}, "mean_frequency_cm-1": 229, "mean_frequency_by_element_cm-1": {"Ga": 177, "S": 254}, "debye_temperature_of_the_mean_frequency_K": 438, "widest_gap_cm-1": 55, "branch_groups": [{"branches": 9, "range_cm-1": [0, 194], "kinetic_energy_percent": {"S": 53, "Ga": 47}}, {"branches": 6, "range_cm-1": [249, 356], "kinetic_energy_percent": {"S": 82, "Ga": 18}}, {"branches": 2, "range_cm-1": [381, 436], "kinetic_energy_percent": {"S": 67, "Ga": 33}}, {"branches": 1, "range_cm-1": [468, 473], "kinetic_energy_percent": {"S": 100}}], "zero_point_energy_meV_per_atom": 42.5, "vibrational_free_energy_meV_per_atom": {"50 K": 42, "100 K": 38, "200 K": 22, "298 K": -3, "600 K": -123, "1000 K": -339}, "vibrational_entropy_J_per_K_mol_atoms": {"50 K": 3.5, "100 K": 9.8, "200 K": 20.9, "298 K": 29.2, "600 K": 45.5, "1000 K": 58.0}, "isochoric_heat_capacity_J_per_K_mol_atoms": {"50 K": 6.1, "100 K": 12.4, "200 K": 19.4, "298 K": 22.0, "600 K": 24.1, "1000 K": 24.7}, "isochoric_specific_heat_at_298_K_J_per_g_K": 0.494, "mean_on_site_force_constant_N_per_m": {"Ga": 185, "S": 153}, "rms_displacement_along_one_axis_at_298_K_Å": {"Ga": 0.117, "S": 0.123}, "rms_displacement_along_one_axis_at_0_K_Å": {"Ga": 0.047, "S": 0.056}, "rms_displacement_by_axis_at_298_K_Å": {"Ga": {"a": 0.109, "b": 0.144, "c": 0.095}, "S": {"a": 0.131, "b": 0.131, "c": 0.111}}}, "structure": {"cell": {"a": 3.68, "b": 5.008, "c": 7.489, "alpha": 101.25, "beta": 96.86, "gamma": 96.01}, "sites": [["Ga", "2i", 0.21, 0.4938, 0.3301], ["S", "2i", 0.1502, 0.6793, 0.0863], ["S", "2i", 0.3166, 0.775, 0.6267]], "relaxed_in": "r²SCAN+rVV10", "starting_structure": "a calculated one from the Alexandria database"}, "ground_state": {"method": "r²SCAN+rVV10", "program": "dft", "energy_above_hull_meV_per_atom": 118, "magnetic_order": "none"}, "notes_on_the_results": {"notes": ["For the interpolation, each force constant, apart from the dipoles' part, which is summed by Ewald's method, is shared among its pair's periodic images, with weights that fall as the seventh power of their distance, and the shares are then adjusted to meet Born and Huang's conditions of rotational invariance and zero stress. That leaves the modes at the superlattice's own wavevectors as they were calculated.", "Calculated apart, the lowest mode is 27 cm⁻¹ at q = (−1/6, 1/6, 1/6), where the interpolation gives 27.", "The optical frequencies at Γ are without the shift of the longitudinal modes, which takes none above the highest.", "The zone's boundary is listed only where a wave doubles the cell. The softest mode there has 66% of its kinetic energy on Ga and 34% on S.", "The displacements are rough, since they rest on long waves that slide layers, chains or molecules past one another.", "The dispersion's lines are in the reciprocal axes of the conventional cell, and run from Γ up to the wave that doubles the primitive cell. A point with * is interpolated, which is least sure for the lowest branches, and can make a real mode imaginary, or an imaginary one real. At ζ = 0 the longitudinal modes have their shift for that direction. On a superlattice under 10 Å across, a low mode with * can be off by half or more, as one was in our test of HfVGe."]}, "run_times": {"this_property": ["r²SCAN+rVV10 single point, 20 runs (6 atoms, 192 k-points): 13 to 20 s each on 4 vCPUs (AMD EPYC), summing to 5.4 min.", "r²SCAN+rVV10 single point, 72 runs: from 6 s (12 atoms, 96 k-points) to 36 s (36 atoms, 32 k-points) on 16 vCPUs, summing to 16 min.", "r²SCAN DFPT permittivity and Born charges with their ground state (6 atoms, 192 k-points, further k-points of its own for the field's response): 75 s on 16 vCPUs (Intel Xeon).", "phonopy, phonon spectrum and thermal properties from given force constants (6 atoms): 2 s on 4 vCPUs (AMD EPYC).", "phonopy, phonon spectrum and thermal properties from given force constants (6 atoms): 11 s on 1 vCPU (Intel Xeon).", "phonopy, phonon density of states from given force constants (6 atoms): 4 s on 1 vCPU (Intel Xeon).", "phonopy, phonon dispersion from given force constants (6 atoms): 1 s on 1 vCPU (Intel Xeon).", "Together these used 5.1 vCPU-hours."]}}